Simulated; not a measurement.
{"formula": "YCrS3", "space_group": "Pnma", "property": "magnetic ordering temperature, exchange couplings and magnons", "method": {"name": "r²SCAN fit to collinear orders' energies, with a classical Monte Carlo", "program": "The DFT code and UppASD 6.0.2", "known_error": "On insulators in our tests, it came within a quarter of the measured ordering temperature for 8 of 17, and was mostly too high."}, "notes": ["These values belong to the calculated collinear order, which may well not be the real one, and another order would have others.", "The couplings are from the energies of collinear orders, with the relaxed crystal held. 20 runs were made, in cells of up to 40 atoms. The k-meshes have 32 to 72 points.", "The Curie–Weiss temperature is much rougher than an ordering temperature, and can have the wrong sign where couplings compete.", "A coupling's neighbours are the number of such pairs that an atom of its first site has, on average.", "With the same couplings, quantum spins S would have mean-field and Curie–Weiss temperatures (S + 1)/S times as large as these classical ones.", "For Cr, Mn, Fe and Ni, r²SCAN's couplings are about 1.2 to 2.2 times too strong (judging by Alaei et al., arXiv:2504.15764). Classical spins order too low, which partly hides that in the temperature.", "The remaining notes are on the crystal's structure and ground state.", "r²SCAN can choose the wrong magnetic order, or give one to a crystal that really has none."], "caution": "The crystal's structure or ground state is in some doubt; see the notes after the results.", "values": {"curie_temperature_K": 26, "mean_field_temperature_K": 40, "curie_weiss_temperature_K": 40, "model_keeps_the_order": true, "magnon_bandwidth_meV": 11, "spin_wave_stiffness_meV_Å2": 29, "exchange_stiffness_pJ_per_m": 0.37, "mean_spins_with_what_they_induce_μB": {"Cr": 3.0}, "chief_couplings": [{"pair": "Cr–Cr", "distance_Å": 4.53, "neighbours": 2, "J_meV": 3.02}, {"pair": "Cr–Cr", "distance_Å": 4.6, "neighbours": 4, "J_meV": 0.37}, {"pair": "Cr–Cr", "distance_Å": 6.2, "neighbours": 2, "J_meV": -0.14}, {"pair": "Cr–Cr", "distance_Å": 6.45, "neighbours": 4, "J_meV": -0.1}, {"pair": "Cr–Cr", "distance_Å": 6.45, "neighbours": 4, "J_meV": 0.05}, {"pair": "Cr–Cr", "distance_Å": 6.79, "neighbours": 2, "J_meV": 0.23}, {"pair": "Cr–Cr", "distance_Å": 7.68, "neighbours": 4, "J_meV": -0.09}, {"pair": "Cr–Cr", "distance_Å": 8.16, "neighbours": 4, "J_meV": 0.16}, {"pair": "Cr–Cr", "distance_Å": 9.06, "neighbours": 2, "J_meV": 0.74}, {"pair": "Cr–Cr", "distance_Å": 9.19, "neighbours": 2, "J_meV": 0.47}]}, "structure": {"cell": {"a": 6.785, "b": 9.063, "c": 6.201}, "sites": [["Y", "4c", 0.1023, 0.25, 0.4594], ["Cr", "4a", 0, 0, 0], ["S", "4c", 0.4679, 0.25, 0.6268], ["S", "8d", 0.1876, 0.5582, 0.6778]], "relaxed_in": "r²SCAN", "starting_structure": "a calculated one from the Alexandria database"}, "ground_state": {"method": "r²SCAN", "program": "dft", "energy_above_hull_meV_per_atom": 19, "magnetic_order": "ferromagnetic", "kind_of_order_is_decided_in_this_method": false}, "notes_on_the_results": {"notes": ["They are fitted to E = −Σ J e·e over pairs of unit vectors, so a positive J favours parallel spins. There are 10 couplings, out to 9.2 Å, which take in those of longer bonds. The fit misses the energies by 0.06 meV per spin, where those energies span 8.0 meV per spin.", "All of one atom's couplings add up to: Cr +10.3 meV.", "In the model this order is stable against every small turn, so no spiral, canting or other order lies lower.", "The magnons are from linear spin-wave theory without anisotropy. Their stiffness is the geometric mean of three principal values that run from 8.3 to 82 meV Å².", "The remaining notes are on the crystal's structure and ground state.", "The magnetic order is undecided, since the lowest states are too close to rank with confidence.", "The gap depends on the order: in r²SCAN and on the same k-points, another state, with opposed spins and no net moment, has a gap that is 0.23 eV wider.", "Without a U, the gap in r²SCAN of a compound with moments on an open d shell can be several times too narrow."]}, "run_times": {"this_property": ["r²SCAN single point, 20 runs (spin-polarised): from 10 s (20 atoms, 72 k-points) to 59 s (40 atoms, 32 k-points) on 16 vCPUs (AMD EPYC), summing to 9.3 min.", "UppASD, classical Heisenberg Monte Carlo temperature scan with the model's ground state and spin waves (4 spins and 60 couplings per cell, supercells of some thousands of spins): 17 s on 16 vCPUs (Intel Xeon).", "Together these used 2.6 vCPU-hours."]}}